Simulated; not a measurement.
{"formula": "InGaNpCl6", "space_group": "P4_2nm", "property": "Mössbauer parameters", "of": {"nucleus": "237Np"}, "method": {"name": "r²SCAN", "program": "dft", "known_error": "In our tests its isomer shifts missed 6 measured ones by 6 mm/s on average, of a range of 92."}, "notes": ["The parameters are for atoms at rest. They are calculated with harder PAW data than usual. Velocities are for the γ ray of 59.54 keV. They are calculated without the U, on the structure and in the magnetic order that r²SCAN+U gave. The coupling is eQVzz, for the ground level's tabulated quadrupole moment Q of +3886 mb (Stone, IAEA, INDC(NDS)-0833, 2021).", "The isomer shift is against NpAl₂, from the density at the nucleus by a straight line that is fitted to the measured shifts of 6 sites. So few sites, of which only one is in a metal, make the known error itself unsure. The one of Np(VI) was missed by 16 mm/s when it was left out of the fit. We haven't compared this nucleus's calculated couplings with measured ones.", "Spin–orbit coupling is left out, which can move the gradients at and beside In and Np. In our tests it moved some heavy elements' by next to nothing, and Bi's in Bi₂Se₃ by over half.", "The gradients are those of the magnetic state, whose order, uneven filling of the orbitals or slight distortion can give a site a gradient or an asymmetry that the structure's symmetry forbids.", "The remaining notes are on the crystal's structure and ground state.", "The ground state's moments on neptunium are the spins alone, without the orbital moments that spin–orbit coupling brings. The real moments on neptunium, and their order, may be quite different, or they may vanish.", "r²SCAN+U can choose the wrong magnetic order, or give one to a crystal that really has none."], "caution": "The crystal's structure or ground state is in some doubt; see the notes after the results.", "structure": {"cell": {"a": 6.948, "c": 12.878}, "sites": [["In", "2a", 0, 0, 0], ["Ga", "2a", 0, 0, 0.3338], ["Np", "2a", 0, 0, 0.6614], ["Cl", "4c", 0.1776, 0.1776, 0.5066], ["Cl", "4c", 0.1873, 0.1873, 0.8069], ["Cl", "4c", 0.2356, 0.2356, 0.1655]], "relaxed_in": "r²SCAN+U (U = 1 eV on Np)", "starting_structure": "a calculated one from the Alexandria database"}, "values": {"sites": {"Np": {"isomer_shift_mm_per_s": -3, "quadrupole_coupling_mm_per_s": null}}}, "ground_state": {"method": "r²SCAN+U", "program": "dft", "energy_above_hull_meV_per_atom": 192, "magnetic_order": "antiferromagnetic", "kind_of_order_is_decided_in_this_method": false}, "notes_on_the_results": {"notes": ["At Np the calculation gives a quadrupole coupling eQVzz of +20.28 mm/s, from Vzz = +10.4 at right angles to c and η = 0.05, with Vzz in 10²¹ V/m².", "No quadrupole coupling is given as a value, since the f shell may be partly filled, and this calculation can't be relied on for which of its orbitals are filled.", "No hyperfine field is given, since at Np it usually comes mostly from the 5f electrons' orbital moment, which needs spin–orbit coupling.", "The remaining notes are on the crystal's structure and ground state.", "The magnetic order is undecided, since the lowest states are too close to rank with confidence.", "The gap depends on the order: in r²SCAN+U and on the same k-points, another state, with a net moment of 3.0 μB per formula unit, has a gap that is 0.15 eV narrower.", "The electrons with a U may settle in several states, and this is the lowest that a search found in this cell."]}, "run_times": {"this_property": ["r²SCAN single point (36 atoms, 9 k-points, spin-polarised): 3.9 min on 4 vCPUs (Intel Xeon).", "r²SCAN single point (36 atoms, 32 k-points, spin-polarised): 2.4 min on 16 vCPUs (Intel Xeon).", "r²SCAN single point with electric field gradients (36 atoms, 32 k-points, spin-polarised, 800 eV cutoff): 12 min on 16 vCPUs (Intel Xeon).", "Together these used 4.2 vCPU-hours."]}}